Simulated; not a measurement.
{"formula": "C2H2O4Pb", "space_group": "P2_12_12_1", "property": "second-order optical susceptibility", "method": {"name": "r²SCAN perturbation theory to third order, for the electrons at low frequency with the ions held, on the structure from r²SCAN+rVV10", "program": "The DFT code, with our own scripts for the figures over directions", "known_error": "In our tests on 17 crystals with gaps over 1.5 eV in r²SCAN, a main entry was typically 15% from the one measured with infrared light and at worst 3 times it, in NaNO₂, and small entries were far rougher."}, "notes": ["The response has local fields but no excitons, and keeps r²SCAN's own gap, which is about 4.2 eV on its k-mesh, though a mesh can miss the band edges.", "d is half of χ⁽²⁾, in Voigt's notation with x, y and z along a, b and c. Symmetry, and Kleinman's at low frequency, gives the entries that aren't listed, and all change sign in the inverted crystal.", "A powder's d is Kurtz and Perry's root mean square over orientations, which ignores phase matching. The largest d is a size, without its sign.", "Miller's ratio is the powder's d over the cube of the mean linear susceptibility.", "The tests that give the known error had no compound of Pb.", "The values leave out spin–orbit coupling.", "The remaining notes are on the crystal's structure and ground state.", "The gap in r²SCAN+rVV10 is typically 20 to 30% too narrow, by our tests.", "With spin–orbit coupling a gap in r²SCAN+rVV10 is usually too narrow, so it needn't be nearer the real one than the gap without."], "values": {"powder_d_pm_per_V": 0.12, "largest_d_with_pump_and_harmonic_polarised_alike_pm_per_V": 0.16, "light_polarised_for_that_d": "at θ = 55° from z and φ = 45° from x", "d_pm_per_V": {"d14": 0.14}, "refractive_indices_for_light_polarised": {"along a": 1.869, "along b": 1.805, "along c": 1.836}, "miller_ratio_pm_per_V": 0.009}, "structure": {"cell": {"a": 6.413, "b": 7.418, "c": 8.629}, "sites": [["Pb", "4a", 0.07, 0.2355, 0.3336], ["H", "4a", -0.0238, 0.0161, 0.7852], ["H", "4a", 0.2479, 0.8092, 0.4866], ["C", "4a", 0.0687, 0.1009, 0.7065], ["C", "4a", 0.2528, 0.6603, 0.4879], ["O", "4a", 0.019, 0.7325, 0.8578], ["O", "4a", 0.1494, 0.579, 0.3864], ["O", "4a", 0.1397, 0.4137, 0.0924], ["O", "4a", 0.243, 0.944, 0.1859]], "relaxed_in": "r²SCAN+rVV10", "starting_structure": "a measured one from the Crystallography Open Database"}, "ground_state": {"method": "r²SCAN+rVV10", "program": "dft", "energy_above_hull_meV_per_atom": 133, "magnetic_order": "none"}, "run_times": {"this_property": ["r²SCAN DFPT Raman tensors and χ⁽²⁾ with their ground state (36 atoms, 18 k-points, 36-point k-mesh for the density and further k-points of its own for the field's response): 6 s on one H100 GPU."]}}